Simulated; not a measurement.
{"material": "amorphous In₁₉Te₈₁", "nominal_atomic_percent": {"In": 19.0, "Te": 81.0}, "how_its_cells_were_made": "A learned potential (a NEP) cooled 6 melts of about 100 atoms (starting temperature 1200 K) at 0.7 K/ps, under 0.3 GPa, and another, PET-MAD, annealed them. VASP, in r²SCAN+rVV10 without spin, then relaxed each glass's atoms and volume at 0 K. The melts were cooled under a load, which was chosen to bring six trial glasses near their measured densities. So fast a quench leaves more disorder than a real glass has, and the composition may really crystallise or unmix.", "cell": "Number 1 of 6. One cell's values scatter about the glass's.", "atoms_in_the_cell": {"In": 20, "Te": 84}, "structure": {"method": "A learned potential's quench, last relaxed in r²SCAN+rVV10 by our DFT code.", "cubic_cell_side_angstrom": 15.597, "positions_angstrom": {"In": [[0.72, 4.34, 1.16], [9.73, 4.34, 2.5], [5.78, 11.3, 0.92], [7.58, 6.56, 14.06], [4.1, 5.54, 6.62], [1.13, 5.02, 9.54], [14.76, 14.91, 10.01], [6.64, 6.8, 10.62], [8.95, 11.25, 3.77], [6.32, 15.31, 1.01], [2.51, 1.7, 8.29], [6.92, 6.06, 6.73], [14.95, 2.52, 13.19], [9.87, 1.48, 8.12], [15.36, 10.37, 5.79], [4.01, 10.64, 4.79], [4.67, 9.69, 12.99], [12.78, 1.91, 5.22], [7.73, 2.82, 11.96], [1.99, 13.51, 7.48]], "Te": [[6.33, 0.32, 11.96], [1.99, 14.96, 9.92], [11.93, 3.28, 7.53], [7.06, 2.23, 15.47], [5.87, 4.86, 12.57], [8.07, 13.97, 13.37], [1.7, 12.2, 12.35], [7.64, 9.9, 7.69], [0.69, 4.75, 4.04], [13.03, 11.56, 9.1], [2.98, 7.79, 11.71], [15.01, 6.75, 13.7], [0.72, 9.44, 12.77], [0.05, 1.86, 4.79], [7.32, 8.93, 12.45], [10.38, 3.37, 12.57], [3.49, 9.9, 0.01], [15.56, 2.85, 8.16], [13.68, 12.82, 11.56], [0.44, 11.19, 8.36], [4.35, 7.88, 4.38], [10.49, 10.5, 9.95], [9.52, 12.46, 0.02], [6.75, 12.44, 7.31], [1.86, 7.27, 7.73], [3.23, 1.32, 14.8], [10.5, 14.69, 9.51], [12.94, 11.38, 4.77], [10.63, 10.89, 12.67], [6.2, 0.27, 9.13], [8.23, 9.98, 0.56], [13.08, 14.56, 14.98], [14.95, 7.5, 6.31], [0.66, 7.29, 0.7], [5.9, 12.26, 3.54], [6.02, 0.29, 5.85], [11.25, 0.45, 11.91], [13.47, 13.8, 1.99], [9.51, 2.0, 1.1], [10.07, 6.83, 1.35], [10.28, 6.03, 13.68], [3.39, 3.81, 0.39], [9.23, 0.22, 5.62], [1.49, 7.72, 3.72], [3.24, 2.11, 12.1], [7.37, 8.54, 5.26], [2.22, 13.85, 2.51], [13.52, 1.81, 10.78], [3.24, 0.23, 5.99], [8.74, 14.12, 2.08], [1.49, 4.26, 12.48], [11.19, 5.77, 5.71], [5.49, 13.47, 14.6], [8.71, 5.93, 8.96], [6.22, 2.6, 4.2], [3.93, 11.41, 7.49], [10.95, 7.96, 3.79], [13.79, 4.31, 15.14], [4.26, 11.93, 11.39], [11.58, 9.94, 6.69], [14.22, 10.68, 14.53], [2.16, 12.91, 15.35], [8.55, 4.17, 5.14], [12.35, 8.88, 13.52], [6.79, 7.0, 1.09], [13.03, 2.12, 1.34], [11.74, 15.34, 3.74], [1.47, 10.71, 3.51], [0.07, 0.13, 14.52], [13.53, 10.37, 1.81], [0.05, 1.25, 1.93], [13.74, 7.64, 2.36], [15.45, 14.43, 5.67], [9.65, 13.27, 6.64], [3.92, 0.43, 2.34], [13.37, 14.56, 7.51], [3.9, 4.0, 9.13], [3.46, 3.85, 4.42], [4.47, 8.08, 9.34], [12.45, 4.2, 3.48], [4.12, 7.07, 0.05], [13.36, 8.01, 8.76], [7.51, 2.83, 8.94], [14.15, 6.05, 10.5]]}}, "density": {"method": "The volume that VASP's r²SCAN+rVV10 gave after the learned potential's quench.", "known_error": "It was about 4% under the measured density in 32 chalcogenide glasses and films.", "g_per_cm3": 5.7}, "thermal_conductivity": {"method": "Calculated by the harmonic theory of Allen and Feldman, in r²SCAN+rVV10 without spin, by our plane-wave PAW DFT code. That relaxed the cell's atoms again at its volume, to 0.003 eV/Å, and found its force constants by perturbation theory, at 300 eV and Γ. They were interpolated to 4×4×4 wavevectors. The long-ranged forces of the Born charges are left out in this cell, where the filled and empty levels at that k-point, which may be a defect's, lie within 0.5 eV, and the levels there are smeared by 0.05 eV. A mode's diffusivity sums its couplings to the others by the heat flux, and we gave that sum's delta function a Gaussian's standard deviation of 0.25 meV, which is four spacings of the lower half of the modes. The modes have Bose–Einstein statistics, and the structure is frozen at every temperature. Anharmonicity, the long free paths of sound waves, any electrons' heat and a film's interfaces are left out.", "known_error": "It usually reads low, and it failed its check on changes. For about 35 chalcogenide glasses and films at room temperature, it gave a median of about 0.75 of the measured value, and 0.6 to 1.15 for eight in ten. Most bulk selenides read about 0.7, as did Ge₂Sb₂Te₅, the best-measured film, while one laboratory's films and two Te-rich glasses mostly read high. It followed the changes among bulk Ge–Ga–Se glasses, but among like tellurides it did worse than assuming none. Other temperatures are unchecked, and many such glasses soften or crystallise below 600 K.", "cautions": ["Some of these results are doubtful; see the notes after them."], "at_300_k_w_per_m_k": 0.136, "along_x_y_and_z_at_300_k_w_per_m_k": [0.138, 0.145, 0.126], "by_temperature_w_per_m_k": {"100 K": 0.129, "150 K": 0.133, "200 K": 0.135, "250 K": 0.136, "300 K": 0.136, "400 K": 0.137, "500 K": 0.137, "600 K": 0.137}, "notes_on_the_results": {"cautions": ["In this cell, some interpolated modes away from Γ are imaginary, and are left out."]}}, "run_times": ["r²SCAN+rVV10 relaxation, perturbation theory and Allen–Feldman sums in our DFT code (104 atoms): 4,176 s on 16 vCPUs (AMD EPYC)."]}